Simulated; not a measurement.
{"formula": "Sb2S3", "space_group": "P2_1/m", "property": "electronic permittivity and Born charges", "method": {"name": "HSE06 perturbation theory, with the ions held, on the structure from r²SCAN+rVV10", "program": "dft", "known_error": "In our tests of HSE06 on 19 crystals without moments, the electronic permittivity was typically 2% from the measured one, and at worst 35% too low."}, "notes": ["The indices and the reflectance, at normal incidence, hold well below the gap and above the vibrations, and the polarisability is by Clausius and Mossotti's relation. A single permittivity is a mean over directions, and the single index and the reflectance follow from the mean electronic permittivity. The principal indices are listed lowest first, and the birefringence is their spread.", "Tensors have x along a and y in the plane of a and b, and a Born tensor is that of the atom at its site's listed position, with a row for each direction of the field. An element's sites are numbered in the structure's order.", "The values leave out spin–orbit coupling.", "The remaining notes are on the crystal's structure and ground state.", "Without spin–orbit coupling, a narrow gap in r²SCAN+rVV10 of a compound of Sb, Te, Hg or Tl can be too wide as well as too narrow."], "caution": "Some of these results are doubtful; see the notes after them.", "values": {"electronic_permittivity": 12.4, "refractive_index": 3.53, "principal_refractive_indices": [2.651, 3.683, 4.088], "birefringence": 1.437, "reflectance_below_the_gap": 0.312, "electronic_polarisability_Å3_per_formula_unit": 23.8, "electronic_permittivity_tensor": [[11.3, 0, -3.12], [0, 16.7, 0], [-3.12, 0, 9.32]], "born_charges_e": [{"site": "Sb1", "mean": 5.38, "tensor": [[3.24, 0, -2.22], [0, 7.68, 0], [-0.28, 0, 5.21]]}, {"site": "Sb2", "mean": 5.29, "tensor": [[5.56, 0, -1.97], [0, 7.63, 0], [-2.7, 0, 2.68]]}, {"site": "S1", "mean": -4.51, "tensor": [[-4.45, 0, 1.41], [0, -7.24, 0], [2.5, 0, -1.84]]}, {"site": "S2", "mean": -3.26, "tensor": [[-3.0, 0, 1.29], [0, -4.15, 0], [0.66, 0, -2.62]]}, {"site": "S3", "mean": -2.9, "tensor": [[-1.35, 0, 1.49], [0, -3.92, 0], [-0.18, 0, -3.42]]}]}, "measured": ["Measured on Sb2S3 (Pnma): electronic permittivity 9.5 (along c, 320 K, infrared reflectance).", "Measured on Sb2S3 (Pnma): electronic permittivity 7.2 (in the basal plane, 320 K, infrared reflectance).", "Measured on Sb2S3 (amorphous): refractive index 3.148 (at 633 nm, ellipsometry).", "Measured on Sb2S3 (amorphous): refractive index 2.943 (at 800 nm, ellipsometry).", "Measured on Sb2S3 (stibnite, Pnma): size of the birefringence 0.61 (single crystal, at 610 nm, difference of two measured principal indices).", "Measured on Sb2S3 (stibnite, Pnma): size of the birefringence 0.75 (single crystal, at 589 nm, difference of two measured principal indices)."], "structure": {"cell": {"a": 7.884, "b": 3.828, "c": 8.368, "beta": 93.94}, "sites": [["Sb", "2e", 0.0416, 0.25, 0.199], ["Sb", "2e", 0.597, 0.25, 0.3232], ["S", "2e", 0.1519, 0.25, 0.6528], ["S", "2e", 0.6405, 0.25, 0.6173], ["S", "2e", 0.8145, 0.25, 0.975]], "relaxed_in": "r²SCAN+rVV10", "starting_structure": "a calculated one from the Alexandria database"}, "ground_state": {"method": "r²SCAN+rVV10", "program": "dft", "energy_above_hull_meV_per_atom": 56, "magnetic_order": "none"}, "notes_on_the_results": {"notes": ["Light that passes straight through the layers has indices of 3.648 and 4.088, which differ by 0.440.", "Where the gap without exact exchange is narrow or closed, as it is here, HSE06's electronic permittivity can be far off.", "The structure's stability wasn't tested in HSE06. In r²SCAN+rVV10 a vibration at Γ is imaginary, at 100i cm⁻¹.", "The remaining notes are on the crystal's structure and ground state.", "The crystal lies 56 meV per atom above another structure of this formula, one from the Materials Project in space group Pnma, whose strongest bonds, judged by their lengths, form chains."]}, "run_times": {"this_property": ["HSE06 single point (10 atoms, 36 k-points): 15 s on 16 vCPUs (AMD EPYC).", "HSE06 DFPT permittivity and Born charges with their ground state (10 atoms, 36 k-points, 480-point k-mesh for the field's response in a reduced basis, 1,280-point k-mesh for the sum of the electric susceptibility, 16-point k-mesh for the exact exchange in that response): 79 min on 32 vCPUs (Intel Xeon).", "Together these used 42 vCPU-hours."]}}